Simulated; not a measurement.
{"formula": "La2Ge3Si", "space_group": "Fmmm", "property": "Bader charges", "method": {"name": "r²SCAN, with Bader's analysis of the density", "program": "our DFT code", "known_error": "In our tests on over 100 crystals, our DFT code's and VASP's mean charges of an element differed by 0.01 e in the median, and by about 0.3 e at most, in perchlorates, where our DFT code's match a calculation with all the electrons."}, "notes": ["A Bader charge is not an oxidation state: in a salt it's usually smaller, and in an alloy it also counts how the atoms share the space.", "Our own script averages the atoms' charges, and gives any maximum of the density on a bond between two like atoms of a non-metal or metalloid to those atoms.", "Electrons between the atoms, as in an electride, count as an atom's unless the density has a maximum there."], "caution": "The crystal's structure or ground state is in some doubt; see the notes after the results.", "values": {"mean_charges_e": {"La": 1.46, "Ge": -0.78, "Si": -0.58}, "mean_basin_volumes_Å3": {"La": 23.4, "Ge": 24.3, "Si": 22.5}}, "structure": {"cell": {"a": 8.15, "b": 8.702, "c": 16.017}, "sites": [["La", "8f", 0.25, 0.25, 0.25], ["La", "8h", 0, 0.2509, 0], ["Ge", "8i", 0, 0, 0.1771], ["Ge", "16n", 0.2482, 0, 0.4166], ["Si", "8i", 0, 0, 0.3335]], "relaxed_in": "r²SCAN", "starting_structure": "a calculated one from the Alexandria database"}, "ground_state": {"method": "r²SCAN", "program": "our DFT code", "energy_above_hull_meV_per_atom": 62, "magnetic_order": "none"}, "notes_on_the_results": {"notes": ["The remaining notes are on the crystal's structure and ground state.", "Another structure of this formula, one from OQMD in space group Imm2, lies 32 meV per atom below the crystal."]}, "run_times": {"this_property": ["Our DFT code, r²SCAN single point with Bader charges (12 atoms, 288 k-points): 60 s on 4 vCPUs (Intel Xeon)."]}}